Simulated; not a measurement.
{"formula": "YbFe2O4", "space_group": "R-3m", "property": "a calculation that gave no result", "of": "relaxed structure and ground state", "method": {"name": "vdW-DF3-opt2", "program": "VASP 6.6.1", "in_general": "The crystal is relaxed with density functional theory in VASP, a plane-wave PAW code, using vdW-DF3-opt2, a nonlocal van der Waals functional, with spin. DFT starts from a learned potential's guess (PET-MAD or PET-OMat) where that lies near the starting structure, and from the starting structure too where the guess goes far. A few collinear magnetic orders are tried wherever a moment survives, and the relaxation keeps the starting symmetry unless such an order lowers it. All this is at 0 K, for perfectly ordered crystals, without zero-point energy, spin–orbit coupling or a Hubbard U. VASP gives the energies, forces and stresses, and our own optimiser moves the atoms and the cell, with the stress corrected for the finite cutoff."}, "notes": ["Its times may leave out other runs that it had begun."], "structure": {"relaxed_in": null, "starting_structure": "a measured one from the Crystallography Open Database", "before_relaxation": {"space_group": "R-3m", "cell": {"a": 3.455, "c": 25.054}, "sites": [["Yb", "3a", 0, 0, 0], ["Fe", "6c", 0, 0, 0.215], ["O", "6c", 0, 0, 0.1292], ["O", "6c", 0, 0, 0.2925]]}}, "notes_on_the_results": {"notes": ["The electrons did not reach self-consistency."]}, "run_times": {"this_calculation": ["VASP, vdW-DF3-opt2 single point, 21 runs: from 2.3 min (7 atoms, 100 k-points, spin-polarised, light settings) to 3.9 h (14 atoms, 392 k-points, spin-polarised) on 16 vCPUs, summing to 14 h.", "The learned potential PET-OMat, finite-difference Hessian to precondition DFT's relaxation, 5 runs: from 9 s (14 atoms) to 14 s (7 atoms) on 4 vCPUs, summing to 51 s.", "VASP, vdW-DF3-opt2 relaxation, 2 runs (spin-polarised): 89 min (14 atoms, 135 k-points, 6 steps) and 1.9 h (7 atoms, 338 k-points, 14 steps) on 16 vCPUs.", "VASP, vdW-DF3-opt2 single point, with its SCF unconverged, 6 runs (14 atoms, spin-polarised): from 68 min (100 k-points, light settings) to 5.0 h (392 k-points) on 16 vCPUs, summing to 21 h.", "VASP, check of an input that wasn't run, unfinished, 8 runs: 2 to 3 s each on 16 vCPUs, summing to 18 s.", "VASP, vdW-DF3-opt2 relaxation, with its SCF unconverged, 7 runs (14 atoms, spin-polarised): from 81 min to 3.7 h (both of those: 135 k-points) on 16 vCPUs, summing to 16 h.", "VASP, vdW-DF3-opt2 single point, unfinished (14 atoms, 392 k-points, spin-polarised): 6.0 h on 16 vCPUs (Intel Xeon).", "Together these used 948 vCPU-hours."]}}